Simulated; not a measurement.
{"formula": "Tb7FeI12", "space_group": "R-3", "property": "relaxed structure and formation energy", "method": {"name": "r²SCAN+rVV10", "program": "our DFT code", "known_error": "On compounds with a large volume per atom in our tests, it missed measured formation enthalpies by 0.06 eV per atom and volumes by 1.7% on average. Its competing phases and elements may have used any of our builds. Put on one zero, their energies agreed within 0.13 meV per atom in nine of ten, but about one magnetic run in fifty ended in another state."}, "notes": ["A learned potential took the relaxation's first steps, and DFT finished it. No distortion of lower symmetry was looked for, except any that an order of spins or orbitals brings, so the crystal may be unstable against one.", "The hull is built from a list of measured and predicted phases of these elements, in the same method. Most of those were relaxed by a learned potential and then loosely by DFT, which in a few left the potential's cell as it was.", "A label such as Tb1 counts that element's sites, in the structure's order.", "Our list of phases has no other structure of this formula, so none was compared.", "Tb is calculated as trivalent, with its 4f electrons held in the core, so their moment and levels are left out. Its PAW file is pslibrary's, regenerated with an added f projector that was set by agreement with VASP.", "Holding 4f in the core leaves false steps in formation energy from one lanthanide to the next. The energy above the hull mostly cancels these steps. A frozen 4f shell overstates the lanthanides' contraction. In our r²SCAN tests against measured cells, insulators' volumes were typically 2% too large with Pr or Nd and 1 to 2% too small with Dy to Tm, against 0.5% too large with Y, La or Lu.", "Without a U, the gap in r²SCAN+rVV10 of a compound with moments on an open d shell can be several times too narrow.", "r²SCAN+rVV10 can choose the wrong magnetic order, or give one to a crystal that really has none."], "caution": "Some of these results are doubtful; see the notes after them.", "values": {"formation_energy_eV_per_atom": -1.376, "energy_above_hull_meV_per_atom": 0, "band_gap_eV": 0.14, "gap_is_direct": false, "least_direct_gap_eV": 0.26, "density_g_per_cm3": 6.14, "volume_Å3_per_atom": 36.41, "magnetic_order_without_4f_moments": "ferrimagnetic", "kind_of_order_is_decided_in_this_method": false, "net_moment_without_4f_moments_μB_per_formula_unit": 1.0, "dimensions_of_bonding": 3, "is_polar": false, "nearest_neighbours_Å": {"Tb–Fe": 2.61, "Tb–I": 3.03}, "neighbours": {"Tb1": "6 I at 3.03 Å [TbI₆ octahedron]", "Tb2": "1 Fe at 2.61 Å, 5 I at 3.09 to 3.35 Å and 4 Tb (2 at 3.63 and 2 at 3.73 Å)", "Fe": "6 Tb at 2.61 Å [octahedron]", "I1": "3 Tb (1 at 3.09, 1 at 3.12 and 1 at 3.35 Å)", "I2": "3 Tb (1 at 3.03, 1 at 3.17 and 1 at 3.18 Å)"}, "lowest_mixture_of_other_formulas": [{"formula": "Tb6FeI10", "space_group": "P-1", "share_of_atoms": 0.85, "formation_energy_eV_per_atom": -1.348, "structure_is_by_analogy": true}, {"formula": "TbI2", "space_group": "R3m", "share_of_atoms": 0.15, "formation_energy_eV_per_atom": -1.499, "structure_is_from": "Alexandria"}], "energy_above_that_mixture_meV_per_atom": -5}, "structure": {"cell": {"a": 15.364, "c": 10.686}, "sites": [["Tb", "3a", 0, 0, 0], ["Tb", "18f", 0.0435, 0.1569, 0.3632], ["Fe", "3b", 0, 0, 0.5], ["I", "18f", 0.0168, 0.5872, 0.1616], ["I", "18f", 0.0509, 0.1815, 0.838]], "relaxed_in": "r²SCAN+rVV10", "before_relaxation": {"source": "a calculated one from the Materials Project", "space_group": "R-3", "cell": {"a": 15.607, "c": 10.89}, "sites": [["Tb", "3a", 0, 0, 0], ["Tb", "18f", 0.0428, 0.1548, 0.3643], ["Fe", "3b", 0, 0, 0.5], ["I", "18f", 0.0201, 0.587, 0.1598], ["I", "18f", 0.0503, 0.1785, 0.8384]]}}, "notes_on_the_results": {"notes": ["Through its 6 I, Tb1 shares edges with 6 Tb. Through its 5 I, Tb2 shares edges with 2 Tb, and corners with 6 Tb (Tb–I–Tb 72 to 169°). That count leaves out Fe.", "The formation energy is relative to hcp Tb (taken without spin, though weak 5d moments would lower that metal by about 20 meV per atom in r²SCAN with 4f frozen), ferromagnetic bcc Fe and solid I₂.", "The relaxed crystal is itself among the listed phases, one from the Materials Project, and the Materials Project or the COD lists a sample in its space group.", "The magnetic order is undecided, since the lowest states are too close to rank with confidence.", "The gap depends on the order: in r²SCAN+rVV10 and on the same k-points, another state, with opposed spins and no net moment, has a gap that is 0.07 eV wider.", "A distortion to a lower symmetry strains the crystal by up to 0.5% and shifts atoms by up to 0.07 Å, which is averaged out in the structure that is given.", "The band gap runs from the top of the valence bands at a point near k = (0.28, 0.28, 0) in the minority spin to the bottom of the conduction bands at the zone-boundary point k = (0.5, 0, 0.5) in the other. The least direct gap within one spin lies at a point near k = (0.48, −0.22, 0.02). The calculation leaves out spin–orbit coupling, which may narrow or close its gap. In our tests on 207 iodides, it took 0.2 eV off the gap in the median, and up to 0.5. Here k is in the reciprocal axes of the conventional cell.", "Its bands and formation energy have no values with spin–orbit coupling, since VASP, which has to add it for this crystal, doesn't find our DFT code's moments in r²SCAN."]}, "run_times": {"relaxation_and_ground_state": ["The learned potential PET-OMat, first guess at the structure, which DFT may not use (20 atoms): 11 s on 4 vCPUs (Intel Xeon).", "Our DFT code, r²SCAN+rVV10 single point, 15 runs: from 13 s (20 atoms, 3×3×3 k-mesh, spin-polarised, light settings) to 3.0 min (40 atoms, 32 k-points, spin-polarised, light settings) on 16 vCPUs (AMD EPYC), summing to 15 min.", "Our DFT code, r²SCAN+rVV10 relaxation, 14 runs (spin-polarised): from 83 s (20 atoms, 162 k-points, 2 steps) to 7.8 min (40 atoms, 18 k-points, 10 steps) on 16 vCPUs (AMD EPYC), summing to 43 min.", "Our DFT code, r²SCAN+rVV10 single point with band energies, 3 runs (20 atoms, 4×4×4 k-mesh, spin-polarised): from 1.7 min (bands at 30 k-points) to 3.3 min (bands at 90 k-points) on 16 vCPUs (AMD EPYC), summing to 8.2 min."]}}